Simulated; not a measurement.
{"formula": "Sc4Ru2CuSn", "space_group": "R-3m", "property": "Mössbauer parameters", "of": {"nucleus": "119Sn"}, "method": {"name": "r²SCAN", "program": "dft", "known_error": "In our tests its isomer shifts missed 27 measured ones by 0.12 mm/s on average, and its splittings were typically a quarter off, and too large for tin(II)."}, "notes": ["The parameters are for atoms at rest. Velocities are for the γ ray of 23.87 keV. The splitting has the sign of eQVzz, for the excited level's tabulated quadrupole moment Q of −132 mb (Stone, IAEA, INDC(NDS)-0833, 2021).", "The isomer shift is against CaSnO₃ or SnO₂, from the density at the nucleus by a straight line that is fitted to the measured shifts of 27 sites. How well it ranks similar crystals hasn't been tested.", "Spin–orbit coupling is left out, which can move the gradients at and beside Sn. In our tests it moved some heavy elements' by next to nothing, and Bi's in Bi₂Se₃ by over half."], "values": {"sites": {"Sn": {"isomer_shift_mm_per_s": 1.72, "quadrupole_splitting_mm_per_s": 0.0, "Vzz_1e21_V_per_m2": 0.01, "asymmetry": 0, "Vzz_axis": "along c (towards a neighbouring Sc)"}}}, "structure": {"cell": {"a": 4.649, "c": 22.855}, "sites": [["Sc", "6c", 0, 0, 0.1178], ["Sc", "6c", 0, 0, 0.3694], ["Ru", "6c", 0, 0, 0.2488], ["Cu", "3a", 0, 0, 0], ["Sn", "3b", 0, 0, 0.5]], "relaxed_in": "r²SCAN", "starting_structure": "a calculated one from the Alexandria database"}, "ground_state": {"method": "r²SCAN", "program": "dft", "energy_above_hull_meV_per_atom": 82, "magnetic_order": "none"}, "notes_on_the_results": {"notes": ["By Löwdin's projections, Sn's valence shell holds 1.38 s and 3.38 p electrons, of which the p orbital along the axis of Vzz holds 1.13 electrons, and the two across it 1.13 each on average. These counts move charge from anions to cations, so they compare only between sites with like neighbours, and to about 0.03 electron. In our tests an imbalance of under 0.2 electron followed the gradient poorly. In a few test crystals an s electron was worth about +3.6 mm/s of shift, and a p electron −0.4."]}, "run_times": {"this_property": ["r²SCAN single point with electric field gradients (8 atoms, 2,916 k-points): 19 s on 16 vCPUs (AMD EPYC).", "r²SCAN single point with electric field gradients (8 atoms, 1,372 k-points): 28 s on 4 vCPUs (AMD EPYC).", "r²SCAN single point (8 atoms, 784 k-points): 27 s on 4 vCPUs (AMD EPYC).", "Together these used 8.7 vCPU-minutes."]}}